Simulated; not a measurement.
{"stack_from_the_bottom_up": "Cu(111) | Re2Al(103)", "subject": "The electrical resistance and the adhesion of a clean, sharp join of two conductors, as at the floor of a via in a chip's wiring.", "series": ["Sharp joins with Cu(111) (what changes is the other conductor, and with it the match of the lattices)", "Sharp joins with Re2Al(103) (what changes is the other conductor, and with it the match of the lattices)"], "method": {"structure": "Plane-wave PAW r²SCAN in our DFT code, at 0 K, with a smooth cutoff centred on 450 eV and no spin–orbit coupling. The slab has 165 atoms and 99 Å², with vacuum beyond it and a dipole correction. Its crystals share one plane lattice, at which each bulk was relaxed along the normal. Each lead's outer planes keep that bulk's spacing, and the upper ones move as one block. The rest was relaxed with 10 k-points in the plane and 0.2 eV of Gaussian smearing, without spin.", "search": "The learned potentials PET-MAD-XS and PET-MAD proposed forms, in 360 relaxations and short anneals. Those varied each crystal's translation and twin, and the number of each lead's atoms at its face (by whole formula units), which come from or go to its bulk. 2 of 2 independent searches ended within 0.01 J/m² of PET-MAD's lowest. r²SCAN relaxed 6 forms, and the lowest that kept both leads' crystals whole is given. The faces, their terminations and orientation, and the repeat were chosen, and not searched. The interfaces were kept sharp, so mixing and reaction weren't tried.", "resistance": "Landauer transmission at zero bias between two semi-infinite perfect crystals, from plane-wave PAW DFT in our DFT code, in r²SCAN, PBEsol, LAK (the meta-GGA of Lebeda, Aschebrock and Kümmel) and PBEsol+SOC (with spin–orbit coupling), all on one structure. The junction's potential comes from a slab of 330 atoms, with about 15 Å or more of each crystal, k-points that span 38 Å or more, a Gaussian smearing of 0.1 eV and no search for lower electronic states. Each crystal's potential comes from a bulk run of its own. The plane waves fade out smoothly around 450 eV in r²SCAN, 360 eV in PBEsol, 570 eV in LAK and 360 eV in PBEsol+SOC. The conductance per area, G, is averaged over the electrons' energies at 300 K, with the atoms at rest, and is summed over 58 inequivalent k-points in r²SCAN, on a fixed mesh of 14×8. With G₁ and G₂ the perfect crystals' ballistic conductances, the specific resistance is 1/G − (1/G₁ + 1/G₂)/2, a formula that takes the arriving electrons' directions to be randomised. 1 fΩ m² is 10⁻¹⁵ Ω m².", "adhesion": "The work of adhesion parts two materials. A bare lead is left with a perfect, pure face, for which any atoms come from or go to its bulk. Each half keeps the stack's plane lattice, and was shaken and relaxed by r²SCAN, with no search for reconstructions. The energies are single points with 18 k-points and 0.15 eV of smearing, extrapolated to none, each with a search for lower electronic states, which tries other magnetic orders in r²SCAN only. PBEsol and RPBE use r²SCAN's structures, scaled evenly to their own mean volume of the two leads."}, "checks_and_errors": {"resistance": "This method missed its lab check. On sharp joins of 27 pairs of elemental metals, the main method differed from the resistances measured in cold, mostly sputtered multilayers by a factor of 1.8 on average, with 16 too high, and several off by over threefold. A magnet counted by a quarter of the sum of its two spins' resistances. Without the 4 pairs that mix most in those samples the mean factor was 1.6. Where two pairs' measurements differ by over 75%, it ordered them rightly 83% of the time. Through a layer of h-BN it was many orders of magnitude under the one measurement, whose transferred sheet may not have been in clean contact. We found no usable measurement for a conducting liner, a residue or a compound's join. As a second code, SIESTA with TBtrans repeated 88 of our smaller junctions in PBEsol, on the same structures and by the same formula. Of those, 53 had a liner or residue, and 81 were drawn at random. It gave no result on 2 more. It hadn't finished 2 more. Our DFT code's whole resistance differed from SIESTA's by a median 1.9%, and by at most 17%.", "adhesion": "Works of adhesion missed our lab check, on 12 similar pairs, nearly all with Cu. Clean cells at 0 K differed from the measurements, most of which were made hot, by 99% of their size on average (10 too high).", "our_tests_of_these_stacks": "In 12 stacks, longer leads with refined k-points moved the resistance by under 4%, but by 9% through graphene. In eight, denser k-points moved the work by under 1%. Relaxing 4 Å more of each lead moved the work by up to 3%, and the resistance by up to 4% in six joins and by 5, 9 and 21% through three crystalline films. In 12 joins drawn at random, a search of twice the effort from another seed found a form over 0.01 J/m² lower once, by 0.02 J/m². Another orientation can change both values far more. ", "limits": "A real join is often rough, mixed or contaminated. A small repeat has no widely spaced misfit dislocations, and fixes the crystals' orientation and strain."}, "layers_in_r²SCAN": {"lower Cu": {"crystal": "fcc", "surface_cells": 18, "principal_strains_in_the_plane_percent": [0.5, -1.5], "strain_along_the_normal_percent": 0.3}, "upper Re2Al": {"crystal": "C11b", "surface_cells": 5, "principal_strains_in_the_plane_percent": [1.5, -0.5], "strain_along_the_normal_percent": -0.4, "least_angle_between_its_closest_rows_and_those_of_the_crystal_below_deg": 3}, "atoms_added_to_the_lower_and_the_upper_lead's_perfect_face": [0, 0]}, "resistance": {"by_method": {"r²SCAN": {"specific_resistance_fOhm_m2": 1.4, "conductance_per_fOhm_m2": 0.3738, "perfect_crystal's_ballistic_conductance_per_fOhm_m2": {"lower Cu": 1.11, "upper Re2Al": 0.604}, "percent_of_channels_reflected": {"lower Cu": 66.4, "upper Re2Al": 38.1}, "percent_that_must_reflect_for_want_of_a_channel_at_the_same_wavevector_of_this_cell": {"lower Cu": 46.0, "upper Re2Al": 0.0}, "change_in_the_resistance_on_every_other_k_point_percent": -1.8}, "PBEsol": {"specific_resistance_fOhm_m2": 1.34, "conductance_per_fOhm_m2": 0.3841, "perfect_crystal's_ballistic_conductance_per_fOhm_m2": {"lower Cu": 1.11, "upper Re2Al": 0.614}, "percent_of_channels_reflected": {"lower Cu": 65.4, "upper Re2Al": 37.5}, "percent_that_must_reflect_for_want_of_a_channel_at_the_same_wavevector_of_this_cell": {"lower Cu": 45.0, "upper Re2Al": 0.0}, "change_in_the_resistance_on_every_other_k_point_percent": -2.5}, "LAK": {"specific_resistance_fOhm_m2": 1.5, "conductance_per_fOhm_m2": 0.357, "perfect_crystal's_ballistic_conductance_per_fOhm_m2": {"lower Cu": 1.11, "upper Re2Al": 0.59}, "percent_of_channels_reflected": {"lower Cu": 67.9, "upper Re2Al": 39.5}, "percent_that_must_reflect_for_want_of_a_channel_at_the_same_wavevector_of_this_cell": {"lower Cu": 47.0, "upper Re2Al": 0.0}, "change_in_the_resistance_on_every_other_k_point_percent": -0.4}, "PBEsol+SOC": {"specific_resistance_fOhm_m2": 1.37, "conductance_per_fOhm_m2": 0.3794, "perfect_crystal's_ballistic_conductance_per_fOhm_m2": {"lower Cu": 1.11, "upper Re2Al": 0.612}, "percent_of_channels_reflected": {"lower Cu": 65.9, "upper Re2Al": 38.0}, "percent_that_must_reflect_for_want_of_a_channel_at_the_same_wavevector_of_this_cell": {"lower Cu": 45.0, "upper Re2Al": 0.0}, "change_in_the_resistance_on_every_other_k_point_percent": -1.3}}, "range_across_methods_as_percent_of_their_mean": 11.7, "what_it_adds_to_a_via_of_10_by_10_nm_in_r²SCAN_ohm": 14.0, "specific_resistance_if_the_join_scattered_every_electron_at_random_from_r²SCAN's_leads_fOhm_m2": 1.28}, "adhesion": {"lower Cu | upper Re2Al": {"work_of_adhesion_J_m2": {"r²SCAN": 3.48, "PBEsol": 3.69, "RPBE": 2.76}, "work_functions_of_the_parted_faces_in_r²SCAN_eV": {"lower half": 4.87, "upper half": 5.11}}}, "other_low_forms": [{"r²SCAN_energy_over_the_given_form_J_m2": 0.014, "r²SCAN_specific_resistance_fOhm_m2": 1.38}], "bonds_and_charges_in_r²SCAN": {"lower Cu | upper Re2Al": {"spacing_of_the_two_first_layers_A": 2.2, "their_ranges_of_heights_A": [0.2, 0.08], "pairs_of_the_two_materials": {"Cu-Al": {"shortest_A": 2.48, "within_3.04_A": {"per_nm2": 15.2, "mean_A": 2.64}}, "Cu-Re": {"shortest_A": 2.58, "within_3.32_A": {"per_nm2": 34.4, "mean_A": 2.73}}}, "atoms_at_the_interface": {"lower Cu": {"Cu": {"atoms": 18, "mean_bader_charge_e": -0.11, "mean_hirshfeld_moment_muB": 0.0}}, "upper Re2Al": {"Re": {"atoms": 10, "mean_bader_charge_e": -0.78, "mean_hirshfeld_moment_muB": 0.0}, "Al": {"atoms": 5, "mean_bader_charge_e": 1.95, "mean_hirshfeld_moment_muB": 0.0}}}}, "the leads' deeper relaxed planes": {"lower Cu": {"Cu": {"atoms": 36, "mean_bader_charge_e": 0.0, "mean_hirshfeld_moment_muB": 0.0}}, "upper Re2Al": {"Re": {"atoms": 20, "mean_bader_charge_e": -1.06, "mean_hirshfeld_moment_muB": 0.0}, "Al": {"atoms": 10, "mean_bader_charge_e": 2.12, "mean_hirshfeld_moment_muB": 0.0}}}, "net_bader_charge_e_per_nm2": {"lower Cu": -2.1, "upper Re2Al": 2.1}}, "notes": ["r²SCAN found moments of up to 0.4 μB in the stack and 0.4 μB in the upper half, counting the slab's far faces. The other methods' single points lost them, so those moments may be an artefact of r²SCAN."], "structure": {"about": "The relaxed slab. Its first 36 atoms and its next 30 are perfect crystal, which the lower and the upper lead continue.", "cell_A": [[6.7041, 0.0, 0.0], [3.0901, 14.7223, 0.0], [0.0, 0.0, 33.0]], "atoms_A": [["Cu", 3.914, 4.262, 8.571], ["Cu", 6.321, 5.08, 8.571], ["Cu", 2.023, 5.898, 8.571], ["Cu", 4.429, 6.716, 8.571], ["Cu", 6.836, 7.534, 8.571], ["Cu", 2.538, 8.352, 8.571], ["Cu", 4.944, 9.17, 8.571], ["Cu", 7.351, 9.988, 8.571], ["Cu", 3.053, 10.806, 8.571], ["Cu", 5.459, 11.623, 8.571], ["Cu", 7.866, 12.441, 8.571], ["Cu", 3.568, 13.259, 8.571], ["Cu", 5.974, 14.077, 8.571], ["Cu", 5.291, 0.173, 8.571], ["Cu", 0.993, 0.991, 8.571], ["Cu", 3.399, 1.809, 8.571], ["Cu", 5.806, 2.626, 8.571], ["Cu", 1.508, 3.444, 8.571], ["Cu", 4.893, 5.328, 6.5], ["Cu", 7.299, 6.146, 6.5], ["Cu", 3.002, 6.964, 6.5], ["Cu", 5.408, 7.782, 6.5], ["Cu", 7.814, 8.599, 6.5], ["Cu", 3.517, 9.417, 6.5], ["Cu", 5.923, 10.235, 6.5], ["Cu", 8.329, 11.053, 6.5], ["Cu", 4.032, 11.871, 6.5], ["Cu", 6.438, 12.689, 6.5], ["Cu", 8.844, 13.507, 6.5], ["Cu", 4.547, 14.325, 6.5], ["Cu", 3.863, 0.42, 6.5], ["Cu", 6.269, 1.238, 6.5], ["Cu", 1.972, 2.056, 6.5], ["Cu", 4.378, 2.874, 6.5], ["Cu", 6.784, 3.692, 6.5], ["Cu", 2.487, 4.51, 6.5], ["Re", 6.589, 13.582, 23.469], ["Re", 4.117, 1.804, 23.469], ["Re", 4.735, 4.748, 23.469], ["Re", 5.353, 7.693, 23.469], ["Re", 5.971, 10.637, 23.469], ["Al", 4.13, 12.61, 23.486], ["Al", 1.658, 0.832, 23.486], ["Al", 2.276, 3.776, 23.486], ["Al", 2.894, 6.721, 23.486], ["Al", 3.512, 9.665, 23.486], ["Re", 8.993, 14.582, 23.502], ["Re", 6.521, 2.804, 23.502], ["Re", 7.139, 5.748, 23.502], ["Re", 7.757, 8.693, 23.502], ["Re", 8.375, 11.637, 23.502], ["Re", 8.584, 13.125, 25.64], ["Re", 6.112, 1.347, 25.64], ["Re", 6.73, 4.291, 25.64], ["Re", 7.348, 7.236, 25.64], ["Re", 7.966, 10.18, 25.64], ["Al", 6.124, 12.153, 25.657], ["Al", 3.652, 0.375, 25.657], ["Al", 4.27, 3.319, 25.657], ["Al", 4.888, 6.264, 25.657], ["Al", 5.506, 9.208, 25.657], ["Re", 4.283, 14.125, 25.673], ["Re", 1.811, 2.347, 25.673], ["Re", 2.429, 5.291, 25.673], ["Re", 3.047, 8.236, 25.673], ["Re", 3.665, 11.18, 25.673], ["Cu", 1.205, 1.049, 14.804], ["Cu", 3.653, 1.864, 14.894], ["Cu", 6.017, 2.688, 14.771], ["Cu", 1.672, 3.491, 14.804], ["Cu", 4.008, 4.346, 14.818], ["Cu", 6.304, 5.135, 14.717], ["Cu", 1.925, 5.951, 14.825], ["Cu", 4.258, 6.807, 14.777], ["Cu", 6.615, 7.605, 14.807], ["Cu", 2.313, 8.447, 14.881], ["Cu", 4.74, 9.273, 14.791], ["Cu", 7.174, 10.122, 14.791], ["Cu", 2.933, 10.929, 14.822], ["Cu", 5.378, 11.716, 14.742], ["Cu", 7.863, 12.55, 14.698], ["Cu", 3.639, 13.352, 14.759], ["Cu", 6.098, 14.129, 14.814], ["Cu", 5.463, 0.227, 14.753], ["Cu", 2.039, 2.137, 12.718], ["Cu", 4.423, 2.965, 12.745], ["Cu", 6.832, 3.781, 12.688], ["Cu", 2.503, 4.605, 12.722], ["Cu", 4.868, 5.435, 12.695], ["Cu", 7.258, 6.245, 12.699], ["Cu", 2.918, 7.061, 12.728], ["Cu", 5.317, 7.874, 12.701], ["Cu", 7.718, 8.685, 12.736], ["Cu", 3.41, 9.496, 12.734], ["Cu", 5.83, 10.301, 12.69], ["Cu", 8.259, 11.123, 12.689], ["Cu", 3.973, 11.939, 12.691], ["Cu", 6.4, 12.752, 12.681], ["Cu", 8.849, 13.584, 12.665], ["Cu", 4.577, 14.4, 12.697], ["Cu", 3.893, 0.498, 12.737], ["Cu", 6.332, 1.319, 12.697], ["Cu", 2.955, 3.207, 10.646], ["Cu", 5.353, 4.024, 10.645], ["Cu", 1.058, 4.847, 10.63], ["Cu", 3.448, 5.663, 10.638], ["Cu", 5.851, 6.479, 10.627], ["Cu", 1.546, 7.298, 10.635], ["Cu", 3.942, 8.109, 10.641], ["Cu", 6.352, 8.922, 10.63], ["Cu", 2.048, 9.737, 10.635], ["Cu", 4.45, 10.553, 10.633], ["Cu", 6.862, 11.37, 10.624], ["Cu", 2.569, 12.188, 10.618], ["Cu", 4.98, 13.011, 10.626], ["Cu", 7.393, 13.834, 10.635], ["Cu", 3.112, 14.652, 10.625], ["Cu", 2.435, 0.75, 10.639], ["Cu", 4.839, 1.57, 10.655], ["Cu", 0.553, 2.387, 10.634], ["Re", 4.207, 0.212, 17.028], ["Re", 4.83, 3.169, 17.029], ["Re", 5.508, 6.136, 16.968], ["Re", 6.138, 9.059, 16.977], ["Re", 6.727, 11.974, 16.96], ["Al", 4.836, 13.969, 16.963], ["Al", 2.349, 2.199, 16.978], ["Al", 3.012, 5.16, 16.974], ["Al", 3.664, 8.098, 16.972], ["Al", 4.265, 11.024, 16.96], ["Re", 6.566, 1.233, 16.997], ["Re", 7.202, 4.185, 17.002], ["Re", 7.865, 7.134, 17.04], ["Re", 8.488, 10.064, 17.037], ["Re", 9.07, 13.009, 16.991], ["Re", 9.294, 14.485, 19.118], ["Re", 6.828, 2.72, 19.117], ["Re", 7.468, 5.667, 19.131], ["Re", 8.093, 8.61, 19.151], ["Re", 8.701, 11.546, 19.131], ["Al", 6.827, 13.509, 19.156], ["Al", 4.35, 1.743, 19.169], ["Al", 4.986, 4.704, 19.152], ["Al", 5.618, 7.639, 19.152], ["Al", 6.23, 10.585, 19.153], ["Re", 1.889, 0.77, 19.16], ["Re", 2.521, 3.723, 19.162], ["Re", 3.166, 6.667, 19.162], ["Re", 3.789, 9.606, 19.161], ["Re", 4.381, 12.547, 19.154], ["Re", 4.586, 14.036, 21.302], ["Re", 2.117, 2.261, 21.301], ["Re", 2.741, 5.208, 21.304], ["Re", 3.361, 8.153, 21.308], ["Re", 3.974, 11.094, 21.305], ["Al", 8.833, 13.067, 21.306], ["Al", 6.359, 1.288, 21.3], ["Al", 6.982, 4.232, 21.304], ["Al", 7.605, 7.178, 21.314], ["Al", 8.221, 10.126, 21.314], ["Re", 3.898, 0.315, 21.333], ["Re", 4.521, 3.263, 21.332], ["Re", 5.146, 6.207, 21.33], ["Re", 5.763, 9.151, 21.331], ["Re", 6.374, 12.095, 21.332]]}, "run_times": ["r²SCAN relaxation of a bulk crystal, in our DFT code (1 atoms): 5 s on 8 vCPUs (AMD EPYC).", "r²SCAN relaxation of a bulk crystal, in our DFT code (3 atoms): 13 s on 16 vCPUs (AMD EPYC).", "r²SCAN relaxation of the bulk crystals on their common plane lattice, in our DFT code (3 atoms): 75 s on 16 vCPUs (AMD EPYC).", "search for the stack's forms with the learned potentials PET-MAD-XS and PET-MAD, 2 runs (165 atoms): 580 to 692 s each on 16 vCPUs (AMD EPYC).", "r²SCAN relaxation of the stack, in our DFT code, 6 runs (162 to 165 atoms): 144 to 567 s each on 32 vCPUs (AMD EPYC, Intel Xeon).", "r²SCAN single point of a strained bulk crystal, in our DFT code (1 atoms): 95 s on 16 vCPUs (Intel Xeon).", "r²SCAN single point, in our DFT code (165 atoms): 3,365 s on 32 vCPUs (AMD EPYC).", "r²SCAN single point, in our DFT code (165 atoms): 163 s on one H100.", "r²SCAN relaxation of one of the parted halves, in our DFT code, 2 runs (75 to 90 atoms): 89 to 594 s each on 16 vCPUs (AMD EPYC, Intel Xeon).", "r²SCAN single point, in our DFT code, 2 runs (75 to 90 atoms): 866 to 8,056 s each on 16 vCPUs (AMD EPYC, AMD EPYC 9755).", "PBEsol relaxation of a bulk crystal, in our DFT code (1 atoms): 5 s on 8 vCPUs (AMD EPYC).", "PBEsol relaxation of a bulk crystal, in our DFT code (3 atoms): 58 s on 16 vCPUs (Intel Xeon).", "PBEsol single point, in our DFT code, 2 runs (75 to 90 atoms): 380 to 1,042 s each on 16 vCPUs (AMD EPYC, AMD EPYC 9755).", "RPBE relaxation of a bulk crystal, in our DFT code (1 atoms): 5 s on 8 vCPUs (AMD EPYC).", "RPBE relaxation of a bulk crystal, in our DFT code (3 atoms): 71 s on 16 vCPUs (Intel Xeon).", "RPBE single point, in our DFT code, 2 runs (75 to 90 atoms): 279 to 1,371 s each on 16 vCPUs (Intel Xeon).", "PBEsol single point, in our DFT code (165 atoms): 1,027 s on 60 vCPUs (Intel Xeon).", "RPBE single point, in our DFT code (165 atoms): 792 s on 60 vCPUs (Intel Xeon).", "r²SCAN transmission in our DFT code, 2 runs (330 atoms): 195 to 197 s each on one H100.", "PBEsol transmission in our DFT code (330 atoms): 151 s on one H100.", "LAK transmission in our DFT code (330 atoms): 329 s on one H100.", "PBEsol+SOC transmission in our DFT code (330 atoms): 1,193 s on one H100."]}